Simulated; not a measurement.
{"material": "amorphous Ga₇₂Zr₂₈ oxide", "family": "amorphous oxide semiconductors", "design": {"base": "Ga", "second": "Zr", "second_percent": 28, "third": null, "third_percent": 0, "fourth": null, "fourth_percent": 0}, "nominal_atomic_percent": {"Ga": 27.27, "O": 62.12, "Zr": 10.61}, "method": "One cell of this glass, which learned potentials quenched from the melt and DFT then relaxed. One cell's values scatter about the glass's. Springs kept the hot anions from pairing. So fast a quench leaves more disorder than a real glass has, and the composition may really crystallise or unmix. VASP then calculated the cells in r²SCAN+rVV10 at one k-point, without spin. A cell counts as relaxed if no force is over 0.15 eV/Å. A learned potential proposes how the ions follow a strain or a field, and directions in which it slides are pinned. That can leave one cell's modulus a fifth too high. The moduli are Voigt's averages, an upper bound. Neighbours are counted within 1.32 times the cation's usual distance to its three nearest anions, and their means are over the cations. The mean bond length averages each kind of bond's median. The formation energy is from the elements' crystals and molecules, whose runs had their own cutoff and k-meshes, with no correction. The electrons' responses are plain r²SCAN's. The spectrum is of independent electrons on a finer mesh, with the empty bands raised by HSE06's shift. Tauc's line is fitted where α is 30,000 to 200,000 per cm, and no gap is given where it ends well below the cells' lowest transitions. The index is at 633 nm, from ε∞ in a finite field, with that spectrum's dispersion.", "check_against_measurements": {"summary": "Against measurements on dense films and bulk glasses of oxides and oxynitrides, this method's mean error, and its root-mean-square error in a change, were: density 1% low and 5% (45 cases); Young's modulus 18% low and 21% (29 cases); index 1% high and 3% (34 cases); dielectric constant κ 3% low and 37% (76 cases); Tauc gap 13% low and 23% (31 cases, and 1 with no value). Over amorphous materials of all sorts, they were 1% high and 2% for 50 bond lengths, and 1% high and 13% for 53 coordination numbers. No formation energy or thermal conductivity was compared.", "properties": {"density": {"bar": "met", "least_change_taken_as_resolved": "12%"}, "Young's modulus": {"bar": "missed, with an error in a change of 21% (23% among films), against a bar of 11% and 64% for predicting no change", "least_change_taken_as_resolved": "26%"}, "refractive index": {"bar": "missed, with an error in a change of 4.1% among films, against a bar of 3.5% and 19% for predicting no change", "least_change_taken_as_resolved": "7%"}, "dielectric constant κ": {"bar": "missed, with an error in a change of 37% (45% among films), against a bar of 15% and 90% for predicting no change", "least_change_taken_as_resolved": "57%"}, "mean bond length": {"bar": "missed, with an error in a change of 2.7% among films, against a bar of 2% and 22% for predicting no change", "least_change_taken_as_resolved": "4%"}, "mean coordination number": {"bar": "missed, with an error in a change of 13% (15% among films), against a bar of 10% and 69% for predicting no change", "least_change_taken_as_resolved": "17%"}}}, "atoms_in_the_cell": {"Ga": 28, "O": 64, "Zr": 11}, "density_g_per_cm3": 5.257, "youngs_modulus_gpa": 127.111, "mean_coordination": 5.205, "mean_bond_length_angstrom": 1.983, "formation_energy_ev_per_atom": -2.515, "static_dielectric_constant": 15.24, "refractive_index": 1.974, "tauc_gap_ev": 4.444, "bulk_modulus_gpa": 112.203, "shear_modulus_gpa": 48.472, "electronic_dielectric_constant": 3.782, "hse06_gap_between_levels_at_gamma_ev": 4.09, "failures": [], "structure_from_the_learned_potential": {"cubic_cell_side_angstrom": 10.822, "positions_angstrom": {"Ga": [[7.071, 9.656, 7.544], [1.271, 6.938, 9.882], [2.988, 10.743, 1.608], [6.809, 3.203, 3.431], [4.921, 6.258, 6.495], [1.472, 9.64, 4.369], [4.734, 8.451, 8.942], [6.4, 4.845, 8.678], [8.666, 8.142, 0.638], [2.129, 5.256, 5.27], [4.572, 1.398, 3.613], [1.634, 2.058, 5.679], [1.879, 9.994, 9.518], [9.893, 4.225, 4.332], [9.959, 8.163, 8.359], [2.638, 4.605, 8.227], [5.888, 1.639, 8.802], [2.311, 7.803, 7.016], [10.592, 5.503, 7.015], [3.504, 2.262, 0.034], [0.99, 8.207, 1.674], [10.139, 1.228, 4.295], [10.304, 7.143, 3.639], [4.058, 5.681, 0.064], [7.102, 5.094, 0.988], [5.387, 8.441, 1.104], [8.534, 3.298, 7.579], [9.354, 9.605, 5.62]], "O": [[7.175, 0.368, 8.639], [10.423, 6.525, 9.14], [5.382, 7.855, 2.819], [4.591, 7.567, 10.563], [5.788, 5.026, 10.446], [5.311, 4.781, 5.226], [7.098, 9.089, 0.748], [2.484, 0.589, 10.765], [0.011, 2.769, 5.143], [5.92, 7.152, 5.053], [8.298, 4.576, 8.952], [1.092, 8.502, 8.329], [4.382, 10.45, 4.294], [8.625, 3.057, 3.496], [8.365, 6.341, 0.423], [0.659, 5.78, 0.47], [5.283, 1.729, 10.495], [2.555, 3.767, 6.403], [9.042, 9.636, 7.528], [6.256, 4.861, 2.637], [1.037, 0.52, 4.694], [1.158, 6.801, 2.896], [8.911, 4.483, 6.198], [9.497, 1.891, 8.232], [3.504, 9.852, 8.53], [7.864, 8.57, 5.35], [10.199, 0.881, 2.516], [2.476, 9.219, 5.856], [10.746, 2.971, 10.679], [5.837, 2.328, 4.748], [3.213, 3.95, 0.753], [6.608, 3.099, 7.764], [6.512, 8.481, 8.745], [4.524, 4.696, 7.808], [6.947, 10.366, 3.055], [6.655, 6.077, 7.336], [0.304, 5.48, 5.105], [1.982, 9.512, 2.586], [3.448, 1.732, 5.237], [2.909, 4.571, 3.706], [8.897, 0.463, 5.314], [6.043, 1.962, 2.286], [0.196, 4.132, 8.26], [0.103, 3.911, 2.586], [4.032, 7.459, 7.58], [10.711, 8.665, 4.724], [2.759, 5.912, 9.559], [2.616, 2.984, 9.227], [9.512, 7.059, 6.844], [5.681, 9.933, 6.37], [4.617, 1.471, 7.522], [8.402, 0.95, 0.352], [1.651, 8.526, 10.822], [3.583, 6.204, 1.786], [1.64, 6.066, 7.156], [8.405, 3.841, 0.778], [1.758, 1.145, 7.296], [0.307, 0.231, 9.425], [8.894, 6.019, 3.986], [4.717, 10.162, 1.184], [9.398, 8.997, 9.98], [9.961, 8.218, 2.001], [3.381, 6.627, 5.216], [3.338, 1.582, 2.251]], "Zr": [[9.093, 0.203, 9.429], [1.832, 4.855, 1.989], [6.04, 9.211, 4.329], [0.794, 2.163, 8.785], [4.63, 6.012, 3.574], [6.593, 0.356, 1.253], [4.692, 3.151, 6.264], [3.779, 10.77, 6.458], [9.727, 2.478, 1.568], [9.818, 4.849, 10.287], [7.841, 6.507, 5.741]]}}, "structure_relaxed_by_dft": {"cubic_cell_side_angstrom": 10.792, "positions_angstrom": {"Ga": [[7.095, 9.594, 7.372], [1.276, 6.941, 9.812], [2.948, 10.708, 1.586], [6.773, 3.186, 3.446], [4.916, 6.22, 6.476], [1.454, 9.626, 4.345], [4.791, 8.459, 8.878], [6.392, 4.806, 8.651], [8.64, 8.116, 0.665], [2.108, 5.249, 5.239], [4.523, 1.407, 3.582], [1.61, 2.076, 5.693], [1.888, 9.951, 9.497], [9.844, 4.229, 4.314], [9.933, 8.134, 8.335], [2.567, 4.556, 8.196], [5.879, 1.593, 8.758], [2.33, 7.773, 6.988], [10.55, 5.496, 7.033], [3.532, 2.255, 0.092], [0.979, 8.149, 1.66], [10.073, 1.256, 4.302], [10.316, 7.07, 3.684], [4.039, 5.673, 0.041], [7.068, 5.066, 0.985], [5.348, 8.411, 1.088], [8.527, 3.257, 7.566], [9.354, 9.615, 5.628]], "O": [[7.179, 0.343, 8.529], [10.399, 6.445, 9.042], [5.374, 7.843, 2.807], [4.603, 7.541, 10.484], [5.771, 4.99, 10.412], [5.358, 4.762, 5.193], [7.069, 9.072, 0.73], [2.461, 0.606, 10.703], [10.785, 2.792, 5.151], [5.918, 7.157, 5.031], [8.313, 4.543, 8.939], [1.111, 8.445, 8.326], [4.282, 10.416, 4.22], [8.597, 3.009, 3.508], [8.35, 6.309, 0.429], [0.642, 5.841, 0.478], [5.307, 1.684, 10.475], [2.546, 3.753, 6.366], [9.129, 9.662, 7.534], [6.224, 4.839, 2.631], [0.993, 0.52, 4.743], [1.202, 6.772, 2.908], [8.909, 4.49, 6.211], [9.52, 1.885, 8.254], [3.505, 9.834, 8.495], [7.744, 8.666, 5.56], [10.198, 0.856, 2.529], [2.447, 9.186, 5.835], [10.758, 2.985, 10.697], [5.819, 2.28, 4.754], [3.216, 3.971, 0.752], [6.603, 3.073, 7.734], [6.572, 8.469, 8.666], [4.499, 4.681, 7.768], [6.913, 10.344, 3.059], [6.658, 6.047, 7.322], [0.278, 5.52, 5.055], [1.932, 9.5, 2.562], [3.418, 1.75, 5.198], [2.897, 4.542, 3.679], [8.815, 0.49, 5.313], [5.993, 1.959, 2.278], [0.347, 4.083, 8.217], [0.066, 3.935, 2.577], [4.051, 7.448, 7.548], [10.66, 8.646, 4.713], [2.738, 5.881, 9.508], [2.667, 2.947, 9.227], [9.484, 7.078, 6.792], [5.565, 9.937, 6.352], [4.573, 1.496, 7.507], [8.372, 0.949, 0.358], [1.686, 8.503, 0.008], [3.574, 6.227, 1.768], [1.632, 6.055, 7.09], [8.376, 3.812, 0.79], [1.782, 1.125, 7.302], [0.299, 0.189, 9.42], [8.816, 6.016, 3.977], [4.677, 10.136, 1.156], [9.402, 8.936, 9.978], [9.93, 8.148, 2.027], [3.396, 6.598, 5.188], [3.3, 1.613, 2.184]], "Zr": [[9.06, 0.166, 9.389], [1.819, 4.848, 1.981], [5.955, 9.225, 4.324], [0.851, 2.116, 8.85], [4.63, 6.005, 3.549], [6.562, 0.352, 1.231], [4.676, 3.141, 6.242], [3.697, 10.764, 6.456], [9.684, 2.433, 1.559], [9.794, 4.851, 10.309], [7.805, 6.51, 5.739]]}}, "run_times": ["melt and quench on the learned potential PET-MAD-S 1.6 (with VASP's single points, to correct its pressure), 6 runs (100 to 103 atoms): 1,911 to 4,071 s each on 16 vCPUs (AMD EPYC, Intel Xeon).", "r²SCAN+rVV10 relaxation in VASP, 6 runs (100 to 103 atoms): 550 to 1,011 s each on 16 vCPUs (AMD EPYC, Intel Xeon).", "r²SCAN response to a field in VASP, 4 runs (103 atoms): 1,505 to 1,764 s each on 16 vCPUs (AMD EPYC, Intel Xeon).", "r²SCAN+rVV10 force constants in VASP, 4 runs (103 atoms): 1,282 to 1,370 s each on 16 vCPUs (AMD EPYC, Intel Xeon).", "r²SCAN+rVV10 elastic constants in VASP, 6 runs (100 to 103 atoms): 1,629 to 2,778 s each on 16 vCPUs (AMD EPYC, Intel Xeon).", "HSE06 levels in VASP, 4 runs (103 atoms): 326 to 528 s each on 16 vCPUs (AMD EPYC, Intel Xeon).", "r²SCAN optical spectrum in VASP, 4 runs (103 atoms): 1,806 to 2,201 s each on 16 vCPUs (AMD EPYC, Intel Xeon)."]}